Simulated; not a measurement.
{"formula": "SrY2S4", "space_group": "Pnma", "property": "point defect", "of": {"defect": "La on Sr's site"}, "method": {"name": "r²SCAN supercell at one k-point, searched from several starting structures in PBEsol, corrected for its size, and set against HSE06's band edges", "program": "VASP 6.6.1, with our DFT code for the band edges and the permittivity, and pydefect 0.10.1 for the correction", "known_error": "Twenty donors' levels were 0.15 eV from measured ones on average, but the seven deeper than 0.1 eV were 0.4 off and the worst 1.4; formation energies were 0.5 eV off for Schottky and Frenkel pairs, nearly all in halides, and a like calculation of neutral oxygen vacancies was 0.8 eV off."}, "notes": ["Charges from +1 to −1 were calculated, in a supercell of 84 atoms whose images lie 12.0 Å apart. There, at one mean-value k-point, away from Γ, VASP relaxed eight defect structures with PBEsol, and then, with r²SCAN, the best at each charge that the defect held. A relaxation stops, often at its first step in the second functional, once it is predicted to gain under 4 meV more in the first or 8 meV in the second, and that gain is counted. One that runs out of steps may have up to 50 meV left. The size correction (after Kumagai and Oba) uses a static permittivity of 14.5 to 17.0 by axis.", "The remaining notes are on the crystal's structure and ground state.", "The gap in r²SCAN is typically 20 to 30% too narrow, by our tests."], "caution": "Some of these results are doubtful; see the notes after them.", "structure": {"cell": {"a": 12.039, "b": 3.992, "c": 14.347}, "sites": [["Sr", "4c", 0.2419, 0.25, 0.162], ["Y", "4c", 0.0666, 0.25, 0.3894], ["Y", "4c", 0.0817, 0.25, 0.8994], ["S", "4c", 0.0866, 0.25, 0.578], ["S", "4c", 0.2933, 0.25, 0.8257], ["S", "4c", 0.3707, 0.25, 0.5275], ["S", "4c", 0.4763, 0.25, 0.2842]], "relaxed_in": "r²SCAN", "starting_structure": "a calculated one from the Materials Project"}, "values": {"host_band_gap_eV": 2.76, "stable_charges": [1, 0], "transition_levels": [{"charges": "+1/0", "above_valence_band_eV": 2.73, "below_conduction_band_eV": 0.03, "kind": "shallow donor"}], "formation_energy_with_fermi_level_at_valence_band_top_eV": {"+1": -2.4, "0": 0.33}, "formation_energy_with_fermi_level_in_mid_gap_eV": -1.02, "growth_for_these_energies": {"favours_the_defect": "most", "chemical_potentials_from_elements_at_0_K_eV": {"La": -1.74, "Sr": -1.8}, "in_equilibrium_with": ["solid LaS from the Materials Project", "solid Y₅S₆ from Alexandria", "solid La₁₀Y₉S₂₇ (structure by analogy)"]}}, "ground_state": {"method": "r²SCAN", "program": "our DFT code", "energy_above_hull_meV_per_atom": 0, "magnetic_order": "none"}, "notes_on_the_results": {"notes": ["Aligned by the mean electrostatic potential, HSE06's valence-band top lies 0.38 eV below r²SCAN's, and its conduction-band bottom 0.14 eV above r²SCAN's, whose gap is 2.24 eV with the supercell's settings. Unless it is said below, a deep level stays put while those edges move, so its depth changes by that edge's shift.", "The level (+1/0) is shallow: no deeper state of its electron was found by a search that began in PBEsol, and a hydrogen-like model with a calculated band mass of 0.56 free-electron masses binds it by roughly 0.032 eV.", "At a charge of +1, it has 8 S at 3.01 to 3.15 Å, where Sr had 8 S at 3.09 to 3.32 Å.", "Where La has a partly filled d or f shell, its levels are less sure, since r²SCAN misplaces such a shell. At a charge of −1 the extra electrons spread widely from each of the search's usual starting structures that settled in PBEsol, whose conduction band lies too low. So four distorted starting structures were relaxed again at a k-point where that band lies 0.55 eV higher. None gave a settled structure with those electrons localised in the gap. A DX centre isn't ruled out.", "With the Fermi level at the valence-band top, the formation energy is 3.38 eV at a charge of −1. By these runs that charge is never stable, and in a larger cell the defect may not keep it.", "With the Fermi level less than 2.40 eV above the valence-band top its energy is below zero, so it would form until it had pushed the Fermi level back.", "Only the nearest neighbours are listed, so longer bonds may be left out. HSE06 often makes so wide a gap too narrow, by a few tenths of an eV or, in the widest, by over 2 eV, so levels may lie further from one edge or both than is given, and one just inside the true gap may be missed. The edges' error also passes into the formation energies of charged states, and of those with a shallow or localised carrier."]}, "run_times": {"this_property": ["Our DFT code, r²SCAN single point (28 atoms, 12 k-points): 19 s on 4 vCPUs (AMD EPYC).", "Our DFT code, HSE06 single point (28 atoms, 12 k-points): 1.8 min on 32 vCPUs (AMD EPYC).", "Our DFT code, r²SCAN single point with band energies (28 atoms, 32 k-points, bands at 4 k-points): 11 s on 16 vCPUs (AMD EPYC).", "Our DFT code, r²SCAN DFPT Γ-point phonons, permittivity and Born charges with their ground state (28 atoms, 24 k-points, further k-points of its own for the field's response): 2.8 min on 16 vCPUs (AMD EPYC).", "pydefect, finite-size charge corrections, 9 runs: 2 to 3 s each on 4 vCPUs (AMD EPYC), summing to 25 s.", "Its runs, timed or not, include those on the perfect crystal, and any on an element, but not those behind its hull of competing phases."]}}